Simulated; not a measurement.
{"material": "monolayer WSe₂ on Ir(111)", "family": "contacts to monolayer semiconductors", "design": {"channel": "WSe2", "contact": "Ir", "face": null}, "system": "monolayer WSe₂ on Ir(111)", "channel": "WSe₂", "contact": "Ir", "contact_structure": "fcc", "contact_face": "(111)", "method": "One unstrained sheet on a slab of the contact, relaxed in r²SCAN+rVV10 by our DFT code, with 0.1 eV of Gaussian smearing, from a structure that the learned potential PET-MAD had chosen and relaxed. The free sheet's HSE06 band edges, with spin–orbit shifts from r²SCAN in VASP, are placed by the electrostatic potential at the sheet's innermost atoms. The values are the cells' weighted mean.", "check_against_measurements": {"summary": "Against published spectra of 18 monolayers on clean conductors (such as those of Bruix et al.), hole barriers were 0.20 eV off (root mean square, and 0.64 at worst), and the change from one channel to another 0.13 eV off, while three monolayer transistors' electron barriers (Xing et al. and Liu et al.) were 0.16 to 0.63 eV under the calculated ones. The change from one contact to another is much less sure: in those spectra it was 0.23 eV off, no better than predicting no change (0.20), and in devices, mostly of thicker flakes that were calculated as one sheet, it was 0.34 eV off against 0.42, a gain that rests on one laboratory's series, with only 5 of 14 large calculated changes measured at half their size or more. One more measured contact gave no result, as its relaxation didn't settle. A later comparison, with one spectrum each of MoSSe, WSSe, PtTe₂, phosphorene, arsenene and PbI₂ (such as that of Sakano et al.), was worse: their hole barriers were 0.38 eV off (0.73 for phosphorene), and a change of channel 0.41 eV, against 0.73 for predicting none. Beyond those, only the dichalcogenides of Mo and W, PtSe₂, InSe and GaSe were compared. The other properties, the metallic compounds and most of the other contacts weren't.", "properties": {"electron barrier": {"bar": "missed, with an error of 0.23 eV in a change of contact in spectra, against 0.20 for predicting no change, though it met the bar in devices and, over all the spectra, for a change of channel", "least_change_taken_as_resolved": "0.45 eV"}, "hole barrier": {"bar": "missed, with an error of 0.23 eV in a change of contact in spectra, against 0.20 for predicting no change, though it met the bar in devices and, over all the spectra, for a change of channel", "least_change_taken_as_resolved": "0.45 eV"}}, "failed": {"a barrier's change between two contacts, against spectra": "an error in a change of 0.23 eV, against a bar of 0.40 and 0.20 for predicting no change, though it beat that against devices"}}, "limits": "This is an ideal, clean and static contact to an undoped sheet, unlike a metal that is evaporated straight onto one. The free sheet's edges are moved rigidly, which leaves out the contact's screening of the gap and the mixing of their states. Barriers read from transistors can be far lower. Only pure Fe, Co and Ni have spin, and no charge density wave is looked for. The sheet can shift one thin slab's work function by up to about 0.3 eV.", "caution": "Some of these results are doubtful; see the notes after them.", "definitions": "The electron barrier is the sheet's conduction edge less the Fermi level, and the hole barrier the Fermi level less its valence edge. The spacing is between the two facing planes of atoms. The work of separation parts the two without letting either relax.", "free_sheet": {"structure": "2H", "lattice_A": [3.299, 3.299], "ionisation_energy_eV": 5.229, "electron_affinity_eV": 3.48}, "values": {"electron_barrier_eV": 0.985, "hole_barrier_eV": 0.764, "work_function_of_slab_underside_eV": 5.61, "vacuum_level_change_on_adding_sheet_eV": -1.159, "rigid_work_of_separation_J_per_m2": 1.03, "spacing_between_outer_planes_A": 2.53}, "cells": [{"contact_thickness": "4 planes", "contact_strains": [0.0126, 0.0126], "area_A2": 84.82, "weight": 0.5, "values": {"electron_barrier_eV": 0.996, "hole_barrier_eV": 0.753, "work_function_of_slab_underside_eV": 5.583, "vacuum_level_change_on_adding_sheet_eV": -1.118, "rigid_work_of_separation_J_per_m2": 0.988, "spacing_between_outer_planes_A": 2.541}, "largest_force_eV_per_A": 0.01, "structure_from_learned_potential": {"cell_A": [[9.896, 0.0, 0.0], [-4.948, 8.57, 0.0], [0.0, 0.0, 26.443]], "symbols": ["W", "Se", "Se", "W", "Se", "Se", "W", "Se", "Se", "W", "Se", "Se", "W", "Se", "Se", "W", "Se", "Se", "W", "Se", "Se", "W", "Se", "Se", "W", "Se", "Se", "Ir", "Ir", "Ir", "Ir", "Ir", "Ir", "Ir", "Ir", "Ir", "Ir", "Ir", "Ir", "Ir", "Ir", "Ir", "Ir", "Ir", "Ir", "Ir", "Ir", "Ir", "Ir", "Ir", "Ir", "Ir", "Ir", "Ir", "Ir", "Ir", "Ir", "Ir", "Ir", "Ir", "Ir", "Ir", "Ir", "Ir", "Ir", "Ir", "Ir", "Ir", "Ir", "Ir", "Ir", "Ir", "Ir", "Ir", "Ir", "Ir", "Ir", "Ir", "Ir"], "positions_A": [[5.942, 4.466, 17.718], [5.973, 6.352, 19.411], [6.009, 6.369, 16.066], [4.325, 7.299, 17.74], [4.294, 9.204, 19.412], [4.341, 9.164, 16.067], [2.657, 10.169, 17.717], [2.654, 12.082, 19.382], [2.653, 12.082, 16.058], [9.256, 4.472, 17.718], [9.274, 6.37, 19.411], [9.285, 6.432, 16.067], [7.628, 7.336, 17.75], [7.602, 9.225, 19.443], [7.603, 9.226, 16.088], [5.951, 10.147, 17.75], [5.927, 12.072, 19.411], [5.923, 12.032, 16.067], [12.519, 4.454, 17.741], [12.549, 6.368, 19.404], [12.548, 6.368, 16.072], [10.907, 7.352, 17.74], [10.906, 9.252, 19.411], [10.872, 9.276, 16.066], [9.226, 10.195, 17.751], [9.238, 12.101, 19.413], [9.178, 12.08, 16.067], [-0.028, 0.044, 13.55], [2.662, 0.662, 13.614], [0.77, 2.693, 13.547], [-1.167, 4.617, 13.466], [-3.098, 6.58, 13.545], [5.368, 1.286, 13.546], [3.473, 3.302, 13.55], [1.525, 5.282, 13.478], [-0.405, 7.212, 13.548], [8.002, 2.003, 13.467], [6.103, 3.941, 13.466], [4.18, 5.938, 13.477], [2.283, 7.909, 13.477], [3.806, 7.472, 11.333], [-3.426, 8.131, 11.333], [-0.381, 1.538, 11.333], [7.612, 3.516, 11.333], [5.709, 5.494, 11.333], [4.187, 0.22, 11.333], [2.284, 2.198, 11.333], [0.381, 4.175, 11.333], [-1.522, 6.153, 11.333], [6.851, 0.879, 11.333], [4.948, 2.857, 11.333], [3.045, 4.835, 11.333], [1.142, 6.812, 11.333], [2.664, 6.373, 9.16], [5.329, 7.032, 9.16], [8.374, 0.44, 9.16], [6.471, 2.417, 9.16], [4.568, 4.395, 9.16], [-1.903, 7.691, 9.16], [1.142, 1.099, 9.16], [-0.761, 3.077, 9.16], [-2.664, 5.054, 9.16], [0.761, 8.351, 9.16], [3.806, 1.758, 9.16], [1.903, 3.736, 9.16], [0.0, 5.714, 9.16], [1.522, 5.274, 7.0], [4.187, 5.933, 7.0], [2.284, 7.911, 7.0], [5.329, 1.318, 7.0], [3.426, 3.296, 7.0], [-3.045, 6.593, 7.0], [-4.948, 8.57, 7.0], [7.993, 1.978, 7.0], [6.09, 3.956, 7.0], [-0.381, 7.252, 7.0], [2.664, 0.659, 7.0], [0.761, 2.637, 7.0], [-1.142, 4.615, 7.0]]}, "structure_after_dft": {"cell_A": [[9.896, 0.0, 0.0], [-4.948, 8.57, 0.0], [0.0, 0.0, 26.443]], "symbols": ["W", "Se", "Se", "W", "Se", "Se", "W", "Se", "Se", "W", "Se", "Se", "W", "Se", "Se", "W", "Se", "Se", "W", "Se", "Se", "W", "Se", "Se", "W", "Se", "Se", "Ir", "Ir", "Ir", "Ir", "Ir", "Ir", "Ir", "Ir", "Ir", "Ir", "Ir", "Ir", "Ir", "Ir", "Ir", "Ir", "Ir", "Ir", "Ir", "Ir", "Ir", "Ir", "Ir", "Ir", "Ir", "Ir", "Ir", "Ir", "Ir", "Ir", "Ir", "Ir", "Ir", "Ir", "Ir", "Ir", "Ir", "Ir", "Ir", "Ir", "Ir", "Ir", "Ir", "Ir", "Ir", "Ir", "Ir", "Ir", "Ir", "Ir", "Ir", "Ir"], "positions_A": [[5.949, 4.464, 17.707], [5.976, 6.346, 19.398], [6.02, 6.373, 16.051], [4.325, 7.292, 17.742], [4.29, 9.204, 19.395], [4.356, 9.154, 16.052], [2.661, 10.177, 17.707], [2.656, 12.085, 19.367], [2.655, 12.084, 16.022], [9.254, 4.471, 17.706], [9.281, 6.368, 19.395], [9.293, 6.45, 16.052], [7.63, 7.334, 17.752], [7.604, 9.227, 19.427], [7.605, 9.228, 16.078], [5.952, 10.151, 17.752], [5.922, 12.078, 19.398], [5.925, 12.025, 16.052], [12.516, 4.465, 17.742], [12.552, 6.371, 19.408], [12.551, 6.371, 16.048], [10.92, 7.355, 17.742], [10.914, 9.259, 19.398], [10.868, 9.284, 16.052], [9.23, 10.197, 17.752], [9.241, 12.11, 19.395], [9.164, 12.078, 16.053], [-0.036, 0.04, 13.545], [2.664, 0.659, 13.591], [0.77, 2.691, 13.538], [-1.16, 4.609, 13.457], [-3.096, 6.574, 13.537], [5.37, 1.283, 13.538], [3.479, 3.307, 13.546], [1.535, 5.285, 13.472], [-0.398, 7.201, 13.544], [7.997, 1.998, 13.458], [6.106, 3.943, 13.458], [4.172, 5.939, 13.472], [2.287, 7.895, 13.472], [3.806, 7.472, 11.335], [-3.426, 8.131, 11.335], [-0.381, 1.538, 11.335], [7.612, 3.516, 11.335], [5.709, 5.494, 11.335], [4.187, 0.22, 11.335], [2.284, 2.198, 11.335], [0.381, 4.175, 11.335], [-1.522, 6.153, 11.335], [6.851, 0.879, 11.335], [4.948, 2.857, 11.335], [3.045, 4.835, 11.335], [1.142, 6.812, 11.335], [2.664, 6.373, 9.169], [5.329, 7.032, 9.169], [8.374, 0.44, 9.169], [6.471, 2.417, 9.169], [4.568, 4.395, 9.169], [-1.903, 7.691, 9.169], [1.142, 1.099, 9.169], [-0.761, 3.077, 9.169], [-2.664, 5.054, 9.169], [0.761, 8.351, 9.169], [3.806, 1.758, 9.169], [1.903, 3.736, 9.169], [0.0, 5.714, 9.169], [1.522, 5.274, 7.012], [4.187, 5.933, 7.012], [2.284, 7.911, 7.012], [5.329, 1.318, 7.012], [3.426, 3.296, 7.012], [-3.045, 6.593, 7.012], [-4.948, 8.57, 7.012], [7.993, 1.978, 7.012], [6.09, 3.956, 7.012], [-0.381, 7.252, 7.012], [2.664, 0.659, 7.012], [0.761, 2.637, 7.012], [-1.142, 4.615, 7.012]]}}, {"contact_thickness": "5 planes", "contact_strains": [0.0126, 0.0126], "area_A2": 84.82, "weight": 0.5, "values": {"electron_barrier_eV": 0.975, "hole_barrier_eV": 0.775, "work_function_of_slab_underside_eV": 5.638, "vacuum_level_change_on_adding_sheet_eV": -1.201, "rigid_work_of_separation_J_per_m2": 1.072, "spacing_between_outer_planes_A": 2.519}, "largest_force_eV_per_A": 0.015, "structure_from_learned_potential": {"cell_A": [[9.896, 0.0, 0.0], [-4.948, 8.57, 0.0], [0.0, 0.0, 28.656]], "symbols": ["W", "Se", "Se", "W", "Se", "Se", "W", "Se", "Se", "W", "Se", "Se", "W", "Se", "Se", "W", "Se", "Se", "W", "Se", "Se", "W", "Se", "Se", "W", "Se", "Se", "Ir", "Ir", "Ir", "Ir", "Ir", "Ir", "Ir", "Ir", "Ir", "Ir", "Ir", "Ir", "Ir", "Ir", "Ir", "Ir", "Ir", "Ir", "Ir", "Ir", "Ir", "Ir", "Ir", "Ir", "Ir", "Ir", "Ir", "Ir", "Ir", "Ir", "Ir", "Ir", "Ir", "Ir", "Ir", "Ir", "Ir", "Ir", "Ir", "Ir", "Ir", "Ir", "Ir", "Ir", "Ir", "Ir", "Ir", "Ir", "Ir", "Ir", "Ir", "Ir", "Ir", "Ir", "Ir", "Ir", "Ir", "Ir", "Ir", "Ir", "Ir", "Ir", "Ir", "Ir", "Ir"], "positions_A": [[8.016, 0.084, 19.963], [7.989, 1.973, 21.656], [7.99, 1.974, 18.302], [6.338, 2.895, 19.963], [6.314, 4.82, 21.624], [6.31, 4.779, 18.279], [4.696, 5.791, 19.93], [4.714, 7.689, 21.624], [4.725, 7.752, 18.279], [11.295, 0.1, 19.952], [11.293, 2.0, 21.624], [11.259, 2.025, 18.279], [9.612, 2.943, 19.964], [9.625, 4.849, 21.626], [9.564, 4.828, 18.28], [7.958, 5.773, 19.954], [7.989, 7.686, 21.617], [7.988, 7.686, 18.283], [14.609, 0.046, 19.952], [14.577, 1.951, 21.624], [14.624, 1.911, 18.279], [12.941, 2.917, 19.93], [12.938, 4.83, 21.594], [12.937, 4.83, 18.27], [11.278, 5.784, 19.93], [11.309, 7.669, 21.623], [11.346, 7.687, 18.279], [-0.023, -0.041, 15.765], [2.665, 0.657, 15.693], [0.802, 2.604, 15.763], [-1.094, 4.619, 15.766], [-3.042, 6.598, 15.694], [5.303, 1.361, 15.767], [3.435, 3.32, 15.684], [1.537, 5.258, 15.683], [-0.385, 7.255, 15.693], [7.993, 1.979, 15.831], [6.1, 4.009, 15.764], [4.163, 5.933, 15.683], [2.234, 7.896, 15.763], [3.806, 7.472, 13.566], [-3.426, 8.131, 13.566], [-0.381, 1.538, 13.566], [7.612, 3.516, 13.566], [5.709, 5.494, 13.566], [4.187, 0.22, 13.566], [2.284, 2.198, 13.566], [0.381, 4.175, 13.566], [-1.522, 6.153, 13.566], [6.851, 0.879, 13.566], [4.948, 2.857, 13.566], [3.045, 4.835, 13.566], [1.142, 6.812, 13.566], [2.664, 6.373, 11.357], [5.329, 7.032, 11.357], [8.374, 0.44, 11.357], [6.471, 2.417, 11.357], [4.568, 4.395, 11.357], [-1.903, 7.691, 11.357], [1.142, 1.099, 11.357], [-0.761, 3.077, 11.357], [-2.664, 5.054, 11.357], [0.761, 8.351, 11.357], [3.806, 1.758, 11.357], [1.903, 3.736, 11.357], [0.0, 5.714, 11.357], [1.522, 5.274, 9.148], [4.187, 5.933, 9.148], [2.284, 7.911, 9.148], [5.329, 1.318, 9.148], [3.426, 3.296, 9.148], [-3.045, 6.593, 9.148], [-4.948, 8.57, 9.148], [7.993, 1.978, 9.148], [6.09, 3.956, 9.148], [-0.381, 7.252, 9.148], [2.664, 0.659, 9.148], [0.761, 2.637, 9.148], [-1.142, 4.615, 9.148], [0.381, 4.175, 7.0], [3.045, 4.835, 7.0], [1.142, 6.812, 7.0], [4.187, 0.22, 7.0], [2.284, 2.198, 7.0], [5.709, 5.494, 7.0], [3.806, 7.472, 7.0], [6.851, 0.879, 7.0], [4.948, 2.857, 7.0], [-1.522, 6.153, 7.0], [-3.426, 8.131, 7.0], [-0.381, 1.538, 7.0], [7.612, 3.516, 7.0]]}, "structure_after_dft": {"cell_A": [[9.896, 0.0, 0.0], [-4.948, 8.57, 0.0], [0.0, 0.0, 28.656]], "symbols": ["W", "Se", "Se", "W", "Se", "Se", "W", "Se", "Se", "W", "Se", "Se", "W", "Se", "Se", "W", "Se", "Se", "W", "Se", "Se", "W", "Se", "Se", "W", "Se", "Se", "Ir", "Ir", "Ir", "Ir", "Ir", "Ir", "Ir", "Ir", "Ir", "Ir", "Ir", "Ir", "Ir", "Ir", "Ir", "Ir", "Ir", "Ir", "Ir", "Ir", "Ir", "Ir", "Ir", "Ir", "Ir", "Ir", "Ir", "Ir", "Ir", "Ir", "Ir", "Ir", "Ir", "Ir", "Ir", "Ir", "Ir", "Ir", "Ir", "Ir", "Ir", "Ir", "Ir", "Ir", "Ir", "Ir", "Ir", "Ir", "Ir", "Ir", "Ir", "Ir", "Ir", "Ir", "Ir", "Ir", "Ir", "Ir", "Ir", "Ir", "Ir", "Ir", "Ir", "Ir", "Ir"], "positions_A": [[8.022, 0.079, 19.952], [7.991, 1.976, 21.625], [7.992, 1.976, 18.286], [6.334, 2.898, 19.952], [6.31, 4.825, 21.596], [6.308, 4.771, 18.251], [4.69, 5.786, 19.908], [4.723, 7.685, 21.594], [4.736, 7.766, 18.252], [11.309, 0.103, 19.94], [11.299, 2.008, 21.596], [11.254, 2.036, 18.251], [9.618, 2.95, 19.952], [9.629, 4.861, 21.594], [9.552, 4.832, 18.252], [7.954, 5.786, 19.94], [7.991, 7.69, 21.605], [7.991, 7.69, 18.234], [14.606, 0.039, 19.94], [14.57, 1.951, 21.595], [14.634, 1.9, 18.252], [12.942, 2.93, 19.909], [12.939, 4.833, 21.572], [12.939, 4.832, 18.214], [11.29, 5.782, 19.908], [11.313, 7.666, 21.596], [11.359, 7.691, 18.251], [-0.022, -0.047, 15.762], [2.669, 0.644, 15.693], [0.805, 2.602, 15.761], [-1.09, 4.62, 15.763], [-3.034, 6.604, 15.693], [5.299, 1.36, 15.763], [3.43, 3.317, 15.675], [1.538, 5.261, 15.675], [-0.396, 7.256, 15.693], [7.993, 1.978, 15.811], [6.098, 4.011, 15.762], [4.167, 5.927, 15.675], [2.232, 7.891, 15.761], [3.806, 7.472, 13.56], [-3.426, 8.131, 13.56], [-0.381, 1.538, 13.56], [7.612, 3.516, 13.56], [5.709, 5.494, 13.56], [4.187, 0.22, 13.56], [2.284, 2.198, 13.56], [0.381, 4.175, 13.56], [-1.522, 6.153, 13.56], [6.851, 0.879, 13.56], [4.948, 2.857, 13.56], [3.045, 4.835, 13.56], [1.142, 6.812, 13.56], [2.664, 6.373, 11.369], [5.329, 7.032, 11.369], [8.374, 0.44, 11.369], [6.471, 2.417, 11.369], [4.568, 4.395, 11.369], [-1.903, 7.691, 11.369], [1.142, 1.099, 11.369], [-0.761, 3.077, 11.369], [-2.664, 5.054, 11.369], [0.761, 8.351, 11.369], [3.806, 1.758, 11.369], [1.903, 3.736, 11.369], [0.0, 5.714, 11.369], [1.522, 5.274, 9.171], [4.187, 5.933, 9.171], [2.284, 7.911, 9.171], [5.329, 1.318, 9.171], [3.426, 3.296, 9.171], [-3.045, 6.593, 9.171], [-4.948, 8.57, 9.171], [7.993, 1.978, 9.171], [6.09, 3.956, 9.171], [-0.381, 7.252, 9.171], [2.664, 0.659, 9.171], [0.761, 2.637, 9.171], [-1.142, 4.615, 9.171], [0.381, 4.175, 7.024], [3.045, 4.835, 7.024], [1.142, 6.812, 7.024], [4.187, 0.22, 7.024], [2.284, 2.198, 7.024], [5.709, 5.494, 7.024], [3.806, 7.472, 7.024], [6.851, 0.879, 7.024], [4.948, 2.857, 7.024], [-1.522, 6.153, 7.024], [-3.426, 8.131, 7.024], [-0.381, 1.538, 7.024], [7.612, 3.516, 7.024]]}}], "notes_on_the_results": {"notes": ["the sheet is chemically bound, by over 1 J/m², so mixed states may lie in its gap, and the barriers only say where the free sheet's edges would lie"]}, "run_times": ["starting structure from the learned potential PET-MAD, 2 runs (79 to 92 atoms): 48 to 63 s each on 16 vCPUs (AMD EPYC).", "r²SCAN+rVV10 relaxation in our DFT code, 2 runs (79 to 92 atoms): 331 to 416 s each on 16 vCPUs (AMD EPYC).", "r²SCAN+rVV10 single point in our DFT code, 2 runs (79 to 92 atoms): 106 to 250 s each on 60 vCPUs (AMD EPYC).", "r²SCAN+rVV10 single points on the whole and its two parts in our DFT code, 2 runs (79 to 92 atoms): 147 to 232 s each on 16 vCPUs (AMD EPYC, Intel Xeon)."]}